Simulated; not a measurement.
{"material": "Ru(0001) on BaO-ended BaTiO₃(001) (cubic perovskite structure)", "family": "metal films on oxides and halides", "design": {"metal": "Ru(0001)", "substrate": "BaTiO3(001):BaO"}, "interface": "Ru(0001) on BaO-ended BaTiO₃(001) (cubic perovskite structure)", "metal_structure": "hcp", "model": "A clean film on a clean face, at 0 K. It is strained to a common cell with at least six of its atoms to a layer, and never to a smaller one or a multiple of that, even where the two lattices match, so it usually meets the face at many different sites. The work of adhesion is the work to part them, or twice the metal's surface energy if that is less. The contact angle follows from it by the Young–Dupré equation.", "method": "r²SCAN+rVV10 with PAW, in the DFT code. The learned potential PET-MAD searched for the face's reconstruction and the film's placing, and DFT relaxed the lowest that it found, with the ceramic's lower half held and the film's outer layers rigid. There is no dipole correction. Each material's crystal, the ceramic's surface energy and the metal's were calculated once beforehand, and aren't among this design's timed runs. The crystals are from the DFT code, and a surface energy whose method isn't given above is from the DFT code.", "check_against_measurements": {"summary": "The work of adhesion was compared with published wetting, mostly read at second hand (Harding 1970, Ogino 1973, Li 1992, Gladkikh 2015, and others). Nearly all is of liquid drops, whose works were divided by 0.78, the median ratio of the liquids' measured tensions to the calculated surface energies. On 46 pairs, changes were 0.73 J/m² off, against 0.84 for predicting none, but changes of substrate alone were no better than predicting none, and Fe, Co and Ni on silica came out about 1 J/m² too low. So the least change is supported only for a change of metal. A single contact angle, fitted to all pairs, does better, at 0.60. Pairs that reacted in the laboratory were left out, though some are allowed here, such as Ti on MgO. The angle was not scored, and the height and the barrier are unchecked. Three pairs that were found later, on Y₂O₃ and BaTiO₃, were missed by 0.4 to 0.6 J/m², and leave those figures nearly as they are. Only 16 of the listed crystals were compared, so the rest are unchecked, as are films of Sb, Bi and compounds.", "properties": {"work of adhesion": {"bar": "missed, with an error in a change of 0.73 J/m² where at most 0.45 was allowed, and 73% of signs right where 80% were needed", "least_change_taken_as_resolved": "0.8 J/m²"}}, "failed": {"a work of adhesion's change between two substrates": "an error in a change of 0.68 J/m², against a bar of 0.45 and 0.60 for predicting no change"}}, "known_limit": "The work to part is the strained film's, while the metal's surface energy is the unstrained one. The contact angle, the cap on the work of adhesion and any interface energy therefore mix the two, and may be biased where the strain changes the film's area by over 5%, as it does in this cell. The size of that bias wasn't calculated.", "warnings": ["There is no Hubbard U, and no spin unless the metal is a magnet, so electrons that pass to the oxide's cations are poorly described."], "work_of_adhesion_J_per_m2": 0.67, "work_to_part_J_per_m2": 0.67, "work_to_part_before_sides_relax_J_per_m2": 0.71, "work_to_part_by_PET_MAD_J_per_m2": 0.55, "given_back_as_sides_relax_J_per_m2": {"film": 0.02, "ceramic": 0.02}, "contact_angle_degrees": null, "metal_surface_energy_J_per_m2": 3.24, "ceramic_surface_energy_mean_of_both_faces_J_per_m2": 1.28, "first_layer_above_highest_ceramic_atom_angstrom": 3.26, "first_layer_to_nearest_ceramic_atom": {"Ru–Ba": {"least_angstrom": 3.35, "mean_angstrom": 3.65, "film_atoms": 12, "film_atoms_near_the_least": 6, "near_means_within_angstrom": 0.35}, "Ru–O": {"least_angstrom": 3.25, "mean_angstrom": 3.63, "film_atoms": 12, "film_atoms_near_the_least": 5, "near_means_within_angstrom": 0.35}, "Ru–Ti": {"least_angstrom": 5.12, "mean_angstrom": 5.38, "film_atoms": 12, "film_atoms_near_the_least": 7, "near_means_within_angstrom": 0.35}}, "in_the_top_angstrom_of_a_cell_of_the_bare_face": "1 O and 1 Ba", "area_angstrom2": 79.3, "film_principal_strains": [0.0447, 0.0052], "angle_as_laid_between_film_shortest_in_plane_bond_and_face_shortest_repeat_degrees": 14.0, "k_mesh": [5, 2, 1], "electron_barrier_with_HSE06_edges_eV": 2.18, "ceramic_HSE06_gap_on_its_mesh_eV": 3.24, "barrier_range_over_the_middle_atoms_eV": 0.16, "barrier_definition": "The bulk's HSE06 conduction edge, lined up on the electrostatic potential at the slab's middle atoms, less the slab's r²SCAN+rVV10 Fermi level. The range is the span of those atoms' line-ups. That span is between single sites of a thin, relaxed slab, and isn't the mean's error. In 173 test designs the innermost atoms alone moved the mean by at most about 0.25 eV.", "structure_relaxed_by_PET_MAD": {"cell_angstrom": [[3.982, 3.982, 0.0], [-7.965, 11.947, 0.0], [0.0, 0.0, 30.681]], "elements": ["Ba", "Ba", "Ba", "Ba", "Ba", "O", "O", "O", "O", "O", "Ti", "Ti", "Ti", "Ti", "Ti", "O", "O", "O", "O", "O", "O", "O", "O", "O", "O", "Ba", "Ba", "Ba", "Ba", "Ba", "O", "O", "O", "O", "O", "Ti", "Ti", "Ti", "Ti", "Ti", "O", "O", "O", "O", "O", "O", "O", "O", "O", "O", "Ba", "Ba", "Ba", "Ba", "Ba", "O", "O", "O", "O", "O", "Ti", "Ti", "Ti", "Ti", "Ti", "O", "O", "O", "O", "O", "O", "O", "O", "O", "O", "Ru", "Ru", "Ru", "Ru", "Ru", "Ru", "Ru", "Ru", "Ru", "Ru", "Ru", "Ru", "Ru", "Ru", "Ru", "Ru", "Ru", "Ru", "Ru", "Ru", "Ru", "Ru", "Ru", "Ru", "Ru", "Ru", "Ru", "Ru", "Ru", "Ru", "Ru", "Ru", "Ru", "Ru", "Ru", "Ru", "Ru", "Ru", "Ru", "Ru", "Ru", "Ru", "Ru", "Ru", "Ru", "Ru", "Ru", "Ru"], "positions_angstrom": [[-4.008, 7.945, 15.522], [-4.012, 11.922, 15.518], [-8.001, 11.917, 15.528], [-0.019, 3.958, 15.525], [-0.024, 7.941, 15.548], [-1.972, 5.995, 15.454], [-1.986, 9.956, 15.448], [-5.963, 9.975, 15.442], [1.996, 2.004, 15.443], [1.991, 5.981, 15.451], [-2.034, 5.93, 13.606], [-2.037, 9.906, 13.603], [-6.025, 9.91, 13.598], [-6.026, 13.89, 13.598], [1.942, 5.93, 13.604], [0.022, 9.968, 13.543], [-3.96, 9.964, 13.536], [-3.963, 13.95, 13.538], [0.016, 2.0, 13.539], [0.019, 5.986, 13.537], [-1.98, 7.987, 13.537], [-1.985, 11.97, 13.542], [-5.966, 11.971, 13.534], [1.995, 4.006, 13.539], [-1.982, 4.006, 13.544], [-3.989, 7.954, 11.508], [-3.99, 11.937, 11.506], [-0.01, -0.008, 11.506], [-0.009, 3.975, 11.508], [-0.006, 7.957, 11.509], [-1.988, 5.978, 11.452], [-1.987, 9.961, 11.449], [-5.971, 9.96, 11.45], [1.994, 1.996, 11.45], [1.994, 5.978, 11.45], [-1.991, 5.974, 9.522], [-1.991, 9.956, 9.522], [-5.974, 9.956, 9.522], [1.991, 1.991, 9.522], [1.991, 5.974, 9.522], [-3.982, 5.974, 9.522], [-3.982, 9.956, 9.522], [-3.982, 13.938, 9.522], [0.0, 1.991, 9.522], [0.0, 5.974, 9.522], [-1.991, 7.965, 9.522], [-1.991, 11.947, 9.522], [-5.974, 11.947, 9.522], [1.991, 3.982, 9.522], [-1.991, 3.982, 9.522], [-3.973, 7.974, 7.445], [-3.973, 11.956, 7.445], [-7.955, 11.956, 7.445], [0.009, 3.991, 7.445], [0.009, 7.974, 7.445], [-2.004, 5.961, 7.501], [-2.004, 9.943, 7.501], [-5.986, 9.943, 7.501], [-5.986, 13.925, 7.501], [1.979, 5.961, 7.501], [-1.915, 6.048, 5.63], [-1.915, 10.03, 5.63], [-5.898, 10.03, 5.63], [-5.898, 14.012, 5.63], [2.067, 6.048, 5.63], [-0.102, 9.892, 5.5], [-4.084, 9.892, 5.5], [-4.084, 13.875, 5.5], [-0.102, 1.928, 5.5], [-0.102, 5.91, 5.5], [-2.054, 7.863, 5.5], [-2.054, 11.845, 5.5], [-6.037, 11.845, 5.5], [1.928, 3.88, 5.5], [-2.054, 3.88, 5.5], [1.204, 15.607, 18.89], [-0.811, 13.612, 18.865], [1.854, 12.946, 18.855], [-0.167, 10.925, 18.895], [2.494, 10.276, 18.837], [5.168, 9.633, 18.85], [0.529, 8.316, 18.907], [3.141, 7.613, 18.891], [5.839, 6.983, 18.863], [3.842, 4.993, 18.888], [-1.481, 16.263, 18.879], [-3.481, 14.242, 18.876], [-0.357, 15.139, 20.917], [-2.336, 13.151, 20.926], [0.315, 12.496, 20.906], [2.298, 14.463, 20.933], [0.993, 9.842, 20.934], [3.636, 9.177, 20.899], [2.948, 11.808, 20.904], [1.632, 7.161, 20.935], [4.304, 6.517, 20.927], [6.278, 8.499, 20.911], [-3.01, 15.8, 20.922], [-1.015, 17.796, 20.919], [1.184, 15.593, 23.054], [-0.807, 13.602, 23.054], [1.848, 12.938, 23.054], [-0.144, 10.946, 23.054], [2.511, 10.283, 23.054], [5.166, 9.619, 23.054], [0.52, 8.292, 23.054], [3.175, 7.628, 23.054], [5.83, 6.964, 23.054], [3.839, 4.973, 23.054], [-1.471, 16.256, 23.054], [-3.462, 14.265, 23.054], [-0.365, 15.15, 25.182], [-2.356, 13.159, 25.182], [0.299, 12.495, 25.182], [2.29, 14.486, 25.182], [0.963, 9.84, 25.182], [3.618, 9.177, 25.182], [2.954, 11.832, 25.182], [1.626, 7.185, 25.182], [4.281, 6.522, 25.182], [6.272, 8.513, 25.182], [-3.02, 15.814, 25.182], [-1.029, 17.805, 25.182]]}, "structure_relaxed_by_DFT": {"cell_angstrom": [[3.982, 3.982, 0.0], [-7.965, 11.947, 0.0], [0.0, 0.0, 30.681]], "elements": ["Ba", "Ba", "Ba", "Ba", "Ba", "O", "O", "O", "O", "O", "Ti", "Ti", "Ti", "Ti", "Ti", "O", "O", "O", "O", "O", "O", "O", "O", "O", "O", "Ba", "Ba", "Ba", "Ba", "Ba", "O", "O", "O", "O", "O", "Ti", "Ti", "Ti", "Ti", "Ti", "O", "O", "O", "O", "O", "O", "O", "O", "O", "O", "Ba", "Ba", "Ba", "Ba", "Ba", "O", "O", "O", "O", "O", "Ti", "Ti", "Ti", "Ti", "Ti", "O", "O", "O", "O", "O", "O", "O", "O", "O", "O", "Ru", "Ru", "Ru", "Ru", "Ru", "Ru", "Ru", "Ru", "Ru", "Ru", "Ru", "Ru", "Ru", "Ru", "Ru", "Ru", "Ru", "Ru", "Ru", "Ru", "Ru", "Ru", "Ru", "Ru", "Ru", "Ru", "Ru", "Ru", "Ru", "Ru", "Ru", "Ru", "Ru", "Ru", "Ru", "Ru", "Ru", "Ru", "Ru", "Ru", "Ru", "Ru", "Ru", "Ru", "Ru", "Ru", "Ru", "Ru"], "positions_angstrom": [[-3.993, 7.943, 15.426], [-3.994, 11.934, 15.422], [-7.984, 11.941, 15.425], [-0.022, 3.972, 15.43], [-0.009, 7.954, 15.433], [-1.956, 6.002, 15.439], [-1.994, 9.936, 15.43], [-5.955, 9.964, 15.43], [1.999, 2.022, 15.432], [1.968, 5.966, 15.431], [-2.018, 5.947, 13.554], [-2.024, 9.92, 13.554], [-6.004, 9.925, 13.557], [-6.008, 13.914, 13.556], [1.952, 5.942, 13.554], [0.022, 9.966, 13.518], [-3.965, 9.958, 13.504], [-3.962, 13.954, 13.514], [0.013, 1.996, 13.515], [0.016, 5.984, 13.496], [-1.98, 7.98, 13.499], [-1.988, 11.96, 13.515], [-5.96, 11.97, 13.516], [1.992, 4.0, 13.5], [-1.982, 4.002, 13.517], [-3.988, 7.959, 11.48], [-3.987, 11.943, 11.481], [-0.004, -0.004, 11.481], [-0.006, 3.977, 11.479], [-0.004, 7.962, 11.48], [-1.989, 5.975, 11.46], [-1.986, 9.959, 11.457], [-5.971, 9.959, 11.459], [1.994, 1.994, 11.459], [1.994, 5.978, 11.457], [-1.991, 5.974, 9.522], [-1.991, 9.956, 9.522], [-5.974, 9.956, 9.522], [1.991, 1.991, 9.522], [1.991, 5.974, 9.522], [-3.982, 5.974, 9.522], [-3.982, 9.956, 9.522], [-3.982, 13.938, 9.522], [0.0, 1.991, 9.522], [0.0, 5.974, 9.522], [-1.991, 7.965, 9.522], [-1.991, 11.947, 9.522], [-5.974, 11.947, 9.522], [1.991, 3.982, 9.522], [-1.991, 3.982, 9.522], [-3.973, 7.974, 7.445], [-3.973, 11.956, 7.445], [-7.955, 11.956, 7.445], [0.009, 3.991, 7.445], [0.009, 7.974, 7.445], [-2.004, 5.961, 7.501], [-2.004, 9.943, 7.501], [-5.986, 9.943, 7.501], [-5.986, 13.925, 7.501], [1.979, 5.961, 7.501], [-1.915, 6.048, 5.63], [-1.915, 10.03, 5.63], [-5.898, 10.03, 5.63], [-5.898, 14.012, 5.63], [2.067, 6.048, 5.63], [-0.102, 9.892, 5.5], [-4.084, 9.892, 5.5], [-4.084, 13.875, 5.5], [-0.102, 1.928, 5.5], [-0.102, 5.91, 5.5], [-2.054, 7.863, 5.5], [-2.054, 11.845, 5.5], [-6.037, 11.845, 5.5], [1.928, 3.88, 5.5], [-2.054, 3.88, 5.5], [1.199, 15.607, 18.719], [-0.84, 13.593, 18.688], [1.871, 12.984, 18.669], [-0.172, 10.927, 18.718], [2.474, 10.251, 18.642], [5.21, 9.651, 18.658], [0.537, 8.317, 18.721], [3.147, 7.606, 18.718], [5.822, 6.93, 18.674], [3.85, 4.989, 18.72], [-1.478, 16.261, 18.712], [-3.452, 14.267, 18.706], [-0.354, 15.133, 20.718], [-2.343, 13.148, 20.724], [0.318, 12.49, 20.701], [2.302, 14.471, 20.728], [0.985, 9.835, 20.724], [3.639, 9.177, 20.685], [2.954, 11.808, 20.691], [1.634, 7.167, 20.728], [4.3, 6.516, 20.727], [6.276, 8.493, 20.699], [-3.007, 15.802, 20.729], [-1.014, 17.796, 20.712], [1.183, 15.596, 22.808], [-0.808, 13.605, 22.808], [1.847, 12.941, 22.808], [-0.144, 10.95, 22.808], [2.511, 10.286, 22.808], [5.166, 9.623, 22.808], [0.52, 8.295, 22.808], [3.175, 7.632, 22.808], [5.83, 6.968, 22.808], [3.838, 4.977, 22.808], [-1.472, 16.26, 22.808], [-3.463, 14.269, 22.808], [-0.365, 15.154, 24.936], [-2.356, 13.163, 24.936], [0.298, 12.499, 24.936], [2.29, 14.49, 24.936], [0.962, 9.844, 24.936], [3.617, 9.18, 24.936], [2.953, 11.835, 24.936], [1.626, 7.189, 24.936], [4.281, 6.525, 24.936], [6.272, 8.516, 24.936], [-3.02, 15.818, 24.936], [-1.029, 17.809, 24.936]]}, "notes_on_the_results": {"why_null": "Values of contact_angle_degrees that aren't known to be sound are left out."}, "run_times": ["search of a film's placings with PET-MAD (123 atoms): 96 s on 16 vCPUs (AMD EPYC).", "r²SCAN+rVV10 relaxation of a slab, 5 runs (48 to 123 atoms): 47 to 290 s each on 16 vCPUs (AMD EPYC).", "r²SCAN+rVV10 relaxation of a joined cell (123 atoms): 1,010 s on 16 vCPUs (Intel Xeon).", "r²SCAN+rVV10 relaxation of a bare slab, 2 runs (75 atoms): 83 to 135 s each on 16 vCPUs (AMD EPYC).", "r²SCAN+rVV10 relaxation of a bare film in the DFT code, 2 runs (48 atoms): 91 to 143 s each on 16 vCPUs (AMD EPYC).", "r²SCAN+rVV10 single point of a crystal (5 atoms): 4 s on 16 vCPUs (Intel Xeon).", "HSE06 single point of a crystal (5 atoms): 20 s on 16 vCPUs (Intel Xeon).", "r²SCAN+rVV10 single point of a joined cell (123 atoms): 129 s on 16 vCPUs (AMD EPYC)."]}